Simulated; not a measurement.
{"formula": "Mg2RhIn", "space_group": "I-4m2", "property": "electric field gradients and quadrupole couplings", "method": {"name": "r²SCAN", "program": "dft", "known_error": "In our tests on 74 crystals, 83 quadrupole couplings of various elements lay typically 10% from the measured ones, and within 25% four times in five, though small ones can be far off."}, "notes": ["The gradients are for atoms at rest. Vzz is the tensor's principal value of largest size. A coupling is the size of eQVzz/h, for the isotope's tabulated quadrupole moment Q (Stone, IAEA, INDC(NDS)-0833, 2021). A site's number counts its element's sites in the structure's order.", "Spin–orbit coupling is left out, which can move the gradients at and beside In. In our tests it moved some heavy elements' by next to nothing, and Bi's in Bi₂Se₃ by over half."], "caution": "Some of these results are doubtful; see the notes after them.", "values": {"sites": {"Mg1": {"Vzz_1e21_V_per_m2": 1.72, "asymmetry": 0.0, "isotope": "25Mg", "quadrupole_coupling_size_MHz": 8.28, "highest_NQR_line_MHz": 2.48}, "Mg2": {"Vzz_1e21_V_per_m2": -0.87, "asymmetry": 0.0, "isotope": "25Mg", "quadrupole_coupling_size_MHz": 4.21, "highest_NQR_line_MHz": 1.26}, "Rh": {"Vzz_1e21_V_per_m2": -2.35, "asymmetry": 0.0}, "In": {"Vzz_1e21_V_per_m2": -6.19, "asymmetry": 0.0, "Vzz_axis": "along c", "isotope": "115In", "quadrupole_coupling_size_MHz": 116, "highest_NQR_line_MHz": 19.3}}}, "structure": {"cell": {"a": 4.077, "c": 8.437}, "sites": [["Mg", "2a", 0, 0, 0], ["Mg", "2c", 0, 0.5, 0.25], ["Rh", "2b", 0, 0, 0.5], ["In", "2d", 0, 0.5, 0.75]], "relaxed_in": "r²SCAN", "starting_structure": "a calculated one from the Alexandria database"}, "ground_state": {"method": "r²SCAN", "program": "dft", "energy_above_hull_meV_per_atom": 46, "magnetic_order": "none"}, "notes_on_the_results": {"notes": ["By Löwdin's projections, In's p orbital along the axis of Vzz holds 1.14 electrons, and the two across it 1.03 each on average. These counts move charge from anions to cations, so they compare only between sites with like neighbours, and to about 0.03 electron. In our tests an imbalance of under 0.2 electron followed the gradient poorly.", "At Mg1, Mg2 and Rh, a coarser mesh of k-points may change the gradient by up to a quarter, or by 0.04 × 10²¹ V/m² where it is small.", "The remaining notes are on the crystal's structure and ground state.", "Another structure of this formula, one from Alexandria in space group P6_3/mmc, lies 20 meV per atom below the crystal."]}, "run_times": {"this_property": ["r²SCAN single point with electric field gradients (4 atoms, 16,000 k-points): 25 s on 16 vCPUs (Intel Xeon).", "r²SCAN single point with electric field gradients (4 atoms, 5,488 k-points): 56 s on 4 vCPUs (Intel Xeon).", "r²SCAN single point (4 atoms, 3,200 k-points): 45 s on 4 vCPUs (Intel Xeon).", "Together these used 13 vCPU-minutes."]}}